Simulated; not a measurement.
{"formula": "PrOCl", "space_group": "P4/nmm", "property": "electronic permittivity and Born charges", "method": {"name": "HSE06 perturbation theory, with the ions held, on the structure from r²SCAN", "program": "our DFT code", "known_error": "In our tests of HSE06 on 19 crystals without moments, the electronic permittivity was typically 2% from the measured one, and at worst 35% too low, but no tested crystal had 4f in the core."}, "notes": ["The indices and the reflectance, at normal incidence, hold well below the gap and above the vibrations, and the polarisability is by Clausius and Mossotti's relation. A single permittivity is a mean over directions, and the single index and the reflectance follow from the mean electronic permittivity. The principal indices are listed lowest first, and the birefringence is their spread.", "Tensors have x along a and y in the plane of a and b, and a Born tensor is that of the atom at its site's listed position, with a row for each direction of the field.", "The structure's stability wasn't tested in HSE06.", "The remaining notes are on the crystal's structure and ground state.", "Pr is calculated as trivalent, with its 4f electrons held in the core, so their moment and levels are left out. Its PAW file is pslibrary's, regenerated with an added f projector that was set by agreement with VASP.", "Pr's filled 4f level can really lie above the anions' bands, and narrow the gap greatly.", "The gap in r²SCAN is usually too narrow, unless a real 4f level lies inside it."], "structure": {"origin_choice": 2, "cell": {"a": 4.092, "c": 6.847}, "sites": [["Pr", "2c", 0.25, 0.25, 0.175], ["O", "2a", 0.75, 0.25, 0], ["Cl", "2c", 0.25, 0.25, 0.6284]], "relaxed_in": "r²SCAN", "starting_structure": "a measured one from the Crystallography Open Database"}, "values": {"electronic_permittivity": 3.91, "refractive_index": 1.98, "principal_refractive_indices": [1.94, 1.995, 1.995], "birefringence": 0.055, "reflectance_below_the_gap": 0.108, "electronic_polarisability_Å3_per_formula_unit": 6.74, "electronic_permittivity_tensor": [[3.98, 0, 0], [0, 3.98, 0], [0, 0, 3.76]], "born_charges_e": [{"site": "Pr", "mean": 3.98, "tensor": [[4.19, 0, 0], [0, 4.19, 0], [0, 0, 3.56]]}, {"site": "O", "mean": -2.6, "tensor": [[-2.85, 0, 0], [0, -2.85, 0], [0, 0, -2.09]]}, {"site": "Cl", "mean": -1.39, "tensor": [[-1.34, 0, 0], [0, -1.34, 0], [0, 0, -1.47]]}]}, "ground_state": {"method": "r²SCAN", "program": "our DFT code", "energy_above_hull_meV_per_atom": 0, "magnetic_order_without_4f_moments": "none"}, "run_times": {"this_property": ["Our DFT code, HSE06 single point (6 atoms, 36 k-points): 12 s on 16 vCPUs (AMD EPYC).", "Our DFT code, HSE06 DFPT permittivity and Born charges with their ground state (6 atoms, 36 k-points, 144-point k-mesh for the field's response in a reduced basis, 600-point k-mesh for the sum of the electric susceptibility, 18-point k-mesh for the exact exchange in that response): 4.8 min on 16 vCPUs (AMD EPYC).", "Together these used 80 vCPU-minutes."]}}